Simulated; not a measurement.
{"formula": "CaZn3O4", "space_group": "Amm2", "property": "band gap under pressure", "method": {"name": "r²SCAN, from cells of slightly less and more volume with the shape and atoms relaxed, at 0 K", "program": "dft", "known_error": "In our tests of r²SCAN on nine mostly stiff crystals without moments, the gap's dE/d ln V was on average 1.0 eV from the measured one and its dE/dP 7 meV per GPa, though a soft crystal's error per GPa can be many times that."}, "notes": ["The remaining notes are on the crystal's structure and ground state.", "The gap of an oxide of Zn, Cd, In or tetravalent Sn in r²SCAN is often half the real one."], "caution": "Some of these results are doubtful; see the notes after them.", "structure": {"cell": {"a": 3.318, "b": 7.494, "c": 8.043}, "sites": [["Ca", "2a", 0, 0, 0], ["Zn", "2a", 0, 0, 0.3939], ["Zn", "4e", 0.5, 0.202, 0.6757], ["O", "2b", 0.5, 0, 0.2429], ["O", "2b", 0.5, 0, 0.8198], ["O", "4d", 0, 0.2042, 0.5461]], "relaxed_in": "r²SCAN", "starting_structure": "a calculated one from the Alexandria database"}, "values": {"gap_slope_with_pressure_meV_per_GPa": 10.4, "gap_slope_with_log_volume_eV": -1.21, "least_direct_gap_slope_with_log_volume_eV": -1.71, "hydrostatic_bulk_modulus_GPa": 116}, "ground_state": {"method": "r²SCAN", "program": "dft", "energy_above_hull_meV_per_atom": 97, "band_gap_eV": 1.68, "magnetic_order": "none"}, "notes_on_the_results": {"notes": ["With 2% less and more volume (steps of 0.02 in ln V), and the shape and atoms relaxed, the pressure changes by +2.42 and −2.22 GPa, which is a bulk modulus of 116 GPa. Each 1% of volume changes a by 0.24%, b by 0.24% and c by 0.52%.", "The r²SCAN gap changes by +25 meV when squeezed and by −24 meV when stretched, so dE/d ln V is −1.21 eV and dE/dP is 10.4 meV per GPa.", "The least direct gap changes by +34 meV when squeezed and by −35 meV when stretched, so its dE/d ln V is −1.71 eV and its dE/dP is 14.8 meV per GPa.", "Its elastic constants didn't settle whether the structure is mechanically stable, and these results are for it with its symmetry kept."]}, "run_times": {"this_property": ["r²SCAN relaxation in a fixed cell, 8 runs (8 atoms, 400 k-points): from 7 s (1 step) to 14 s (5 steps) on 16 vCPUs (AMD EPYC), summing to 78 s.", "r²SCAN single point with band energies, 3 runs (8 atoms): from 9 s (90 k-points, bands at 56 k-points) to 10 s (80 k-points, bands at 56 k-points) on 4 vCPUs (AMD EPYC), summing to 28 s.", "Together these used 23 vCPU-minutes."]}}